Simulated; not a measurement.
{"formula": "La2Rh2In", "space_group": "P4/mbm", "property": "electron–phonon coupling and superconductivity", "method": {"name": "Harmonic phonons and their coupling to the electrons by linear response in r²SCAN, without spin–orbit coupling, and then the isotropic Eliashberg equations, with an assumed μ* of 0.13, the conventional value (arXiv:cond-mat/9604124), which we take at the phonons' root mean square energy", "program": "dft", "known_error": "In our tests on 39 superconductors it gave 0.3 to 5.5 times the measured transition temperature, and typically 1.3 times, on 20 its λ was typically 1.5 times the value inferred from experiment, and a few metals that hardly superconduct, or don't, got transitions of up to 12 K."}, "notes": ["The mesh of phonons stands for a supercell 13 Å wide. The electrons' smearing of 0.4 eV, with which the phonons were calculated, can hide a weak charge-density wave. For the sums over the Fermi surface, the phonons and their coupling were interpolated onto a much denser mesh.", "Our own script gets the gap at 0 K, which is Δ and not 2Δ, from the isotropic transition by Mitrović's fit, the coherence length from that gap, and the penetration depth from λ and the plasma energy, as means over directions for a crystal without defects."], "structure": {"cell": {"a": 7.676, "c": 3.969}, "sites": [["La", "4g", 0.1703, 0.6703, 0], ["Rh", "4h", 0.3639, 0.8639, 0.5], ["In", "2b", 0, 0, 0.5]], "relaxed_in": "r²SCAN", "starting_structure": "a calculated one from the Materials Project"}, "values": {"electron_phonon_coupling_lambda": 0.96, "lambda_by_the_element_that_moves": {"La": 0.31, "Rh": 0.5, "In": 0.16}, "three_lowest_branches_share_of_lambda_percent": 23, "most_strongly_coupled_share_of_the_zone_that_gives_half_of_lambda_percent": 36, "superconducting_temperature_K": 4.9, "superconducting_temperature_at_other_mu_star_K": {"0.10": 5.9, "0.16": 3.9}, "superconducting_temperature_anisotropic_K": 4.9, "superconducting_temperature_by_mcmillans_formula_K": 5.0, "superconducting_temperature_by_allen_and_dynes_formula_K": 5.2, "superconducting_gap_meV": 0.8, "gap_spread_percent": 32, "london_penetration_depth_nm": 99, "coherence_length_nm": 46, "sommerfeld_coefficient_with_phonon_enhancement_mJ_per_K2_per_mol_of_formula_units": 13, "states_of_both_spins_at_fermi_level_per_eV_per_atom": 0.58, "plasma_energy_eV": 2.8, "root_mean_square_fermi_speed_1e6_m_per_s": 0.35, "coupling_weighted_logarithmic_mean_phonon_energy_meV": 7.7, "coupling_weighted_root_mean_square_phonon_energy_meV": 8.9, "lambda_times_mean_square_phonon_energy_meV2": 76, "phonon_energy_below_which_half_of_lambda_lies_meV": 7.5, "highest_phonon_energy_meV": 18}, "ground_state": {"method": "r²SCAN", "program": "dft", "energy_above_hull_meV_per_atom": 37, "magnetic_order": "none"}, "notes_on_the_results": {"notes": ["The anisotropic transition temperature is from equations that let the gap vary over the Fermi surface, and follow the density of states away from the Fermi level. At a quarter of that temperature, the middle 90% of the states at the Fermi level have gaps of 0.65 to 0.90 meV, a spread of 32% of their mean.", "With an eighth of the points on the mesh for the Fermi surface, λ comes out within 1%, and the transition within 0.1 K. The density of states on the mesh for the Fermi surface is 9% above the converged one, so λ is probably about as much too high. The figure that is given for the states at the Fermi level is the converged one, and not the mesh's. There were 2 runs, in which the phonons' mesh, the k-points and the Fermi surface's mesh stood for supercells of the following widths. At 13, 27 and 81 Å, the Fermi surface wasn't well resolved, and λ was 0.96. The run at 13, 27 and 108 Å gave this result. The phonons' own mesh wasn't refined. At q = (0.5, 0, 0) and q = (0.5, 0, 0.5) in the reciprocal axes of the cell that is given, where a distortion would double the primitive cell, the phonons are merely interpolated, so an instability there could be missed."]}, "run_times": {"this_property": ["r²SCAN single point, 2 runs (10 atoms): 9 s (54 k-points) and 22 s (400 k-points) on 4 vCPUs (AMD EPYC).", "r²SCAN relaxation (10 atoms, 160 k-points, 2 steps): 18 s on 4 vCPUs (AMD EPYC).", "r²SCAN DFPT electron–phonon coupling with its ground state, Boltzmann resistivity and Eliashberg equations, 2 runs (10 atoms, 64 k-points, 8-point q-mesh): 46 min (1,728-point fine k- and q-mesh) and 51 min (4,096-point fine k- and q-mesh) on 60 vCPUs (Intel Xeon).", "Together these used 97 vCPU-hours."]}}